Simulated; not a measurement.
{"formula": "CaAgScTe3", "space_group": "P2_1/m", "property": "band gap under pressure", "method": {"name": "r²SCAN+rVV10, from cells of slightly less and more volume with the shape and atoms relaxed, at 0 K", "program": "dft", "known_error": "In our tests of r²SCAN on nine mostly stiff crystals without moments, the gap's dE/d ln V was on average 1.0 eV from the measured one and its dE/dP 7 meV per GPa, though a soft crystal's error per GPa can be many times that."}, "notes": ["The slopes leave out spin–orbit coupling, which can change them.", "The remaining notes are on the crystal's structure and ground state.", "r²SCAN+rVV10 puts Cu's and Ag's filled d levels too high, so such a compound's gap is typically 0.6 to 1.1 eV too narrow, and can close.", "With spin–orbit coupling a gap in r²SCAN+rVV10 is usually too narrow, so it needn't be nearer the real one than the gap without."], "structure": {"cell": {"a": 8.201, "b": 4.201, "c": 9.943, "beta": 104.17}, "sites": [["Ag", "2e", 0.0835, 0.25, 0.0858], ["Ca", "2e", 0.2147, 0.25, 0.7736], ["Sc", "2e", 0.6809, 0.25, 0.6704], ["Te", "2e", 0.081, 0.25, 0.3622], ["Te", "2e", 0.576, 0.25, 0.3599], ["Te", "2e", 0.7107, 0.25, 0.9712]], "relaxed_in": "r²SCAN+rVV10", "starting_structure": "a calculated one from the Alexandria database"}, "values": {"gap_slope_with_pressure_meV_per_GPa": -44.8, "gap_slope_with_log_volume_eV": 1.96, "least_direct_gap_slope_with_log_volume_eV": 1.38, "hydrostatic_bulk_modulus_GPa": 43.8}, "ground_state": {"method": "r²SCAN+rVV10", "program": "dft", "energy_above_hull_meV_per_atom": 15, "band_gap_eV": 0.51, "band_gap_with_spin_orbit_eV": 0.37, "magnetic_order": "none"}, "notes_on_the_results": {"notes": ["With 2% less and more volume (steps of 0.02 in ln V), and the shape and atoms relaxed, the pressure changes by +0.92 and −0.83 GPa, which is a bulk modulus of 43.8 GPa. Each 1% of volume changes a by 0.49%, b by 0.25% and c by 0.24%, and the angles too.", "The r²SCAN+rVV10 gap changes by −40 meV when squeezed and by +38 meV when stretched, so dE/d ln V is 1.96 eV and dE/dP is −44.8 meV per GPa.", "The least direct gap changes by −29 meV when squeezed and by +27 meV when stretched, so its dE/d ln V is 1.38 eV and its dE/dP is −31.5 meV per GPa."]}, "run_times": {"this_property": ["r²SCAN+rVV10 relaxation in a fixed cell, 9 runs (12 atoms, 120 k-points): from 15 s (3 steps) to 31 s (5 steps) on 16 vCPUs, summing to 3.4 min.", "r²SCAN+rVV10 single point with band energies, 3 runs (12 atoms, bands at 59 k-points): from 7 s (84 k-points) to 12 s (72 k-points) on 16 vCPUs (AMD EPYC), summing to 30 s.", "Together these used 62 vCPU-minutes."]}}